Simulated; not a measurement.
{"formula": "ZnMnGa4S8", "space_group": "C2", "property": "infrared spectrum", "method": {"name": "r²SCAN, from the harmonic vibrations at Γ and the Born charges, with those charges from Berry phases, and with the electronic permittivity in HSE06", "program": "dft", "known_error": "In our tests of r²SCAN on 200 measured infrared and Raman lines of 41 crystals, half of the frequencies were within 1.6% and nine in ten within 7%, soft ones worst, but no intensity was compared with a measurement; none of those tests was on a magnet."}, "notes": ["By symmetry, the optical modes are 18A + 21B, seen in both Raman and infrared spectra.", "Only a few kinds of bond are examined in naming a mode's motion, so it may also stretch others.", "The magnetic order has less symmetry than the atoms, and the modes are averaged over its domains, so any splitting that it causes is left out.", "The lines are at their harmonic, transverse frequencies. Stability away from Γ wasn't calculated. Intensities are areas, averaged over directions and for a mole of the formula as it's written. A relative one has the largest as 100. Brackets give the direction of the field that is absorbed. Only the main shares of the kinetic energy are given.", "The remaining notes are on the crystal's structure and ground state.", "r²SCAN can choose the wrong magnetic order, or give one to a crystal that really has none."], "caution": "Some of these results are doubtful; see the notes after them.", "structure": {"cell": {"a": 7.604, "b": 10.358, "c": 7.605, "beta": 90.03}, "sites": [["Zn", "2a", 0, 0, 0], ["Mn", "2b", 0, 0.4992, 0.5], ["Ga", "2a", 0, 0.4989, 0], ["Ga", "2b", 0, 1.0004, 0.5], ["Ga", "4c", 0.2493, 0.2497, 0.7534], ["S", "4c", 0.001, 0.8708, 0.7453], ["S", "4c", 0.0039, 0.3673, 0.2401], ["S", "4c", 0.241, 0.1322, 0.4994], ["S", "4c", 0.2445, 0.6283, 0.9959]], "relaxed_in": "r²SCAN", "starting_structure": "a guess, made by putting other elements into another crystal's structure, and relaxing or resizing it with learned potentials"}, "values": {"infrared_active_lines": 39, "strongest_line_cm-1": 324, "its_intensity_km_per_mol": 1006, "total_intensity_km_per_mol": 4279, "highest_polar_longitudinal_frequency_cm-1": 393, "lines": [{"frequency_cm-1": 62, "symmetry": "A (∥ b)", "relative_intensity": 0, "raman_active": true, "kinetic_energy": "Ga 47%, S 30%"}, {"frequency_cm-1": 71, "symmetry": "B (⊥ b)", "relative_intensity": 0, "raman_active": true, "kinetic_energy": "Ga 32%, S 28%, Mn 20%"}, {"frequency_cm-1": 83, "symmetry": "B (⊥ b)", "relative_intensity": 0, "raman_active": true, "kinetic_energy": "Ga 28%, S 25%, Zn 24%"}, {"frequency_cm-1": 87, "symmetry": "A (∥ b)", "relative_intensity": 0, "raman_active": true, "kinetic_energy": "S 49%, Ga 48%"}, {"frequency_cm-1": 93, "symmetry": "B (⊥ b)", "relative_intensity": 0, "raman_active": true, "kinetic_energy": "Ga 56%, S 32%"}, {"frequency_cm-1": 107, "symmetry": "B (⊥ b)", "relative_intensity": 3, "raman_active": true, "kinetic_energy": "S 37%, Ga 27%, Zn 20%"}, {"frequency_cm-1": 108, "symmetry": "B (⊥ b)", "relative_intensity": 3, "raman_active": true, "kinetic_energy": "S 36%, Ga 27%, Zn 21%"}, {"frequency_cm-1": 109, "symmetry": "A (∥ b)", "relative_intensity": 0, "raman_active": true, "kinetic_energy": "Zn 41%, Ga 30%, S 28%"}, {"frequency_cm-1": 113, "symmetry": "A (∥ b)", "relative_intensity": 0, "raman_active": true, "kinetic_energy": "Ga 33%, Mn 33%, S 26%"}, {"frequency_cm-1": 121, "symmetry": "A (∥ b)", "relative_intensity": 0, "raman_active": true, "kinetic_energy": "Ga 50%, S 40%"}, {"frequency_cm-1": 138, "symmetry": "B (⊥ b)", "relative_intensity": 1, "raman_active": true, "kinetic_energy": "Ga 59%, S 28%"}, {"frequency_cm-1": 138, "symmetry": "B (⊥ b)", "relative_intensity": 1, "raman_active": true, "kinetic_energy": "Ga 61%, S 27%"}, {"frequency_cm-1": 143, "symmetry": "B (⊥ b)", "relative_intensity": 0, "raman_active": true, "kinetic_energy": "Ga 40%, S 37%, Zn 15%"}, {"frequency_cm-1": 167, "symmetry": "A (∥ b)", "relative_intensity": 20, "raman_active": true, "kinetic_energy": "Ga 59%, S 41%"}, {"frequency_cm-1": 176, "symmetry": "B (⊥ b)", "relative_intensity": 0, "raman_active": true, "kinetic_energy": "Ga 49%, S 44%"}, {"frequency_cm-1": 223, "symmetry": "A (∥ b)", "relative_intensity": 0, "raman_active": true, "kinetic_energy": "S 100%"}, {"frequency_cm-1": 242, "symmetry": "A (∥ b)", "relative_intensity": 0, "raman_active": true, "kinetic_energy": "S 73%, Ga 17%"}, {"frequency_cm-1": 245, "symmetry": "B (⊥ b)", "relative_intensity": 8, "raman_active": true, "kinetic_energy": "S 60%, Zn 27%", "motion": "stretches Zn–S"}, {"frequency_cm-1": 251, "symmetry": "B (⊥ b)", "relative_intensity": 10, "raman_active": true, "kinetic_energy": "S 62%, Zn 26%", "motion": "stretches Zn–S"}, {"frequency_cm-1": 261, "symmetry": "A (∥ b)", "relative_intensity": 4, "raman_active": true, "kinetic_energy": "S 55%, Ga 29%"}, {"frequency_cm-1": 267, "symmetry": "B (⊥ b)", "relative_intensity": 10, "raman_active": true, "kinetic_energy": "S 49%, Mn 32%, Ga 18%"}, {"frequency_cm-1": 270, "symmetry": "B (⊥ b)", "relative_intensity": 8, "raman_active": true, "kinetic_energy": "S 50%, Mn 35%, Ga 15%"}, {"frequency_cm-1": 276, "symmetry": "A (∥ b)", "relative_intensity": 29, "raman_active": true, "kinetic_energy": "S 43%, Ga 33%, Mn 20%"}, {"frequency_cm-1": 308, "symmetry": "B (⊥ b)", "relative_intensity": 13, "raman_active": true, "kinetic_energy": "S 74%, Ga 21%", "motion": "stretches Ga–S"}, {"frequency_cm-1": 310, "symmetry": "A (∥ b)", "relative_intensity": 0, "raman_active": true, "kinetic_energy": "S 100%"}, {"frequency_cm-1": 321, "symmetry": "B (⊥ b)", "relative_intensity": 85, "raman_active": true, "kinetic_energy": "S 65%, Ga 33%", "motion": "stretches Ga–S"}, {"frequency_cm-1": 322, "symmetry": "A (∥ b)", "relative_intensity": 0, "raman_active": true, "kinetic_energy": "S 77%, Ga 18%", "motion": "stretches Ga–S"}, {"frequency_cm-1": 324, "symmetry": "B (⊥ b)", "relative_intensity": 100, "raman_active": true, "kinetic_energy": "S 66%, Ga 30%", "motion": "stretches Ga–S"}, {"frequency_cm-1": 333, "symmetry": "B (⊥ b)", "relative_intensity": 24, "raman_active": true, "kinetic_energy": "S 70%, Ga 27%", "motion": "stretches Ga–S"}, {"frequency_cm-1": 337, "symmetry": "A (∥ b)", "relative_intensity": 70, "raman_active": true, "kinetic_energy": "S 81%, Ga 16%", "motion": "stretches Ga–S"}, {"frequency_cm-1": 346, "symmetry": "B (⊥ b)", "relative_intensity": 0, "raman_active": true, "kinetic_energy": "S 82%, Ga 18%", "motion": "stretches Ga–S"}, {"frequency_cm-1": 346, "symmetry": "A (∥ b)", "relative_intensity": 0, "raman_active": true, "kinetic_energy": "S 75%, Ga 25%", "motion": "stretches Ga–S"}, {"frequency_cm-1": 354, "symmetry": "B (⊥ b)", "relative_intensity": 7, "raman_active": true, "kinetic_energy": "S 82%, Ga 18%", "motion": "stretches Ga–S"}, {"frequency_cm-1": 354, "symmetry": "A (∥ b)", "relative_intensity": 0, "raman_active": true, "kinetic_energy": "S 98%", "motion": "stretches Ga–S"}, {"frequency_cm-1": 356, "symmetry": "B (⊥ b)", "relative_intensity": 7, "raman_active": true, "kinetic_energy": "S 81%, Ga 19%", "motion": "stretches Ga–S"}, {"frequency_cm-1": 359, "symmetry": "A (∥ b)", "relative_intensity": 15, "raman_active": true, "kinetic_energy": "S 82%, Ga 17%", "motion": "stretches Ga–S"}, {"frequency_cm-1": 362, "symmetry": "B (⊥ b)", "relative_intensity": 2, "raman_active": true, "kinetic_energy": "S 86%", "motion": "stretches Ga–S"}, {"frequency_cm-1": 365, "symmetry": "A (∥ b)", "relative_intensity": 4, "raman_active": true, "kinetic_energy": "S 81%, Ga 18%", "motion": "stretches Ga–S"}, {"frequency_cm-1": 371, "symmetry": "A (∥ b)", "relative_intensity": 0, "raman_active": true, "kinetic_energy": "S 83%, Ga 15%", "motion": "stretches Ga–S"}]}, "ground_state": {"method": "r²SCAN", "program": "dft", "energy_above_hull_meV_per_atom": 1, "magnetic_order": "antiferromagnetic"}, "notes_on_the_results": {"notes": ["Those differ slightly, which adds to the error of any difference between the runs, and can by itself fail a check.", "The field's k-mesh was a little too coarse. So HSE06's response is corrected by half of the change that PBEsol+U shows from that mesh to a converged one, since HSE06's electronic permittivity changed by about that share in our tests. Uncorrected, the mean electronic permittivity is 5.14. In our tests HSE06's electronic permittivity was 5% below the measured one in MnO, and 7 to 25% below PBEsol+U's in four oxides.", "The second strongest line, at 321 cm⁻¹, is 85% as strong as the strongest, so a small error could make them change places.", "The Born charges, as means over directions and each element's atoms, are 2.04 for Zn, 1.86 for Mn, 2.67 for Ga and −1.82 for S. A line's dipole needn't follow from the mean Born charges, since their principal values run from −2.44 to −1.00 for S.", "The remaining notes are on the crystal's structure and ground state.", "Without a U, the gap in r²SCAN of a compound with moments on an open d shell can be several times too narrow."]}, "run_times": {"this_property": ["r²SCAN finite-difference Γ-point phonons with their ground state (28 atoms, 36 k-points, spin-polarised): 31 min on 16 vCPUs (Intel Xeon).", "r²SCAN single point with Berry-phase polarisation, 85 runs (28 atoms, 45 k-points, spin-polarised): 24 s to 1.7 min each on 16 vCPUs, summing to 88 min.", "HSE06 single point (28 atoms, 12 k-points, spin-polarised): 52 s on 16 vCPUs (AMD EPYC).", "HSE06 DFPT permittivity and Born charges with their ground state (28 atoms, 12 k-points, spin-polarised): 34 min on 32 vCPUs (AMD EPYC).", "PBEsol+U single point, 2 runs (28 atoms, spin-polarised): 22 s (20 k-points) and 80 s (72 k-points) on 16 vCPUs (Intel Xeon).", "PBEsol+U single point with band energies, 2 runs (28 atoms, 72 k-points, spin-polarised): 80 s (bands at 7 k-points) and 3.2 min (bands at 84 k-points) on 16 vCPUs (Intel Xeon).", "PBEsol+U DFPT permittivity and Born charges with their ground state (28 atoms, 12 k-points, spin-polarised): 4.1 min on 16 vCPUs (Intel Xeon).", "PBEsol+U DFPT permittivity and Born charges with their ground state (28 atoms, 36 k-points, further k-points of its own for the field's response, spin-polarised): 12 min on 16 vCPUs (Intel Xeon).", "Together these used 56 vCPU-hours."]}}